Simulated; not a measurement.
{"formula": "Mg5ZrIr6", "space_group": "Cmmm", "property": "electric field gradients and quadrupole couplings", "method": {"name": "r²SCAN", "program": "dft", "known_error": "These runs use's own PAW data, which differ from the ground state's."}, "notes": ["The gradients are for atoms at rest. Vzz is the tensor's principal value of largest size. A coupling is the size of eQVzz/h, for the isotope's tabulated quadrupole moment Q (Stone, IAEA, INDC(NDS)-0833, 2021). A site's number counts its element's sites in the structure's order.", "Spin–orbit coupling is left out, which can move the gradients at and beside Ir. In our tests it moved some heavy elements' by next to nothing, and Bi's in Bi₂Se₃ by over half."], "caution": "Some of these results are doubtful; see the notes after them.", "structure": {"cell": {"a": 4.423, "b": 13.222, "c": 6.254}, "sites": [["Mg", "2a", 0, 0, 0], ["Mg", "4i", 0, 0.3339, 0], ["Mg", "4j", 0, 0.3309, 0.5], ["Zr", "2d", 0, 0, 0.5], ["Ir", "4l", 0, 0.5, 0.2459], ["Ir", "8n", 0, 0.1677, 0.2471]], "relaxed_in": "r²SCAN", "starting_structure": "a calculated one from the Alexandria database"}, "values": {"sites": {"Mg1": {"Vzz_1e21_V_per_m2": 0.32, "asymmetry": 0.69, "isotope": "25Mg", "quadrupole_coupling_size_MHz": 1.55, "highest_NQR_line_MHz": 0.432}, "Mg2": {"Vzz_1e21_V_per_m2": -0.16, "asymmetry": 0.45, "isotope": "25Mg", "quadrupole_coupling_size_MHz": 0.783, "highest_NQR_line_MHz": 0.226}, "Mg3": {"Vzz_1e21_V_per_m2": 0.07, "asymmetry": 0.86, "isotope": "25Mg", "quadrupole_coupling_size_MHz": 0.33, "highest_NQR_line_MHz": 0.089}, "Zr": {"Vzz_1e21_V_per_m2": -0.36, "asymmetry": 0.75, "isotope": "91Zr", "quadrupole_coupling_size_MHz": 1.53, "highest_NQR_line_MHz": 0.422}, "Ir1": {"Vzz_1e21_V_per_m2": -5.6, "asymmetry": 0.84, "Vzz_axis": "along b", "isotope": "191Ir", "quadrupole_coupling_size_MHz": 110, "highest_NQR_line_MHz": 61.3}, "Ir2": {"Vzz_1e21_V_per_m2": 6.25, "asymmetry": 0.22, "Vzz_axis": "along its bonds to Mg and Zr", "isotope": "191Ir", "quadrupole_coupling_size_MHz": 123, "highest_NQR_line_MHz": 62.2}}}, "ground_state": {"method": "r²SCAN", "program": "dft", "energy_above_hull_meV_per_atom": 34, "magnetic_order": "none"}, "notes_on_the_results": {"notes": ["At Ir1, a coarser mesh of k-points changes the gradient by 14%.", "At Ir2, a coarser mesh of k-points changes the gradient by 14%.", "By Löwdin's projections in the DFT code, Ir1's d orbitals hold 8.41 electrons, and dxy + dx²−y² − (dxz + dyz)/2 − dz² is −0.10, with z along the axis of Vzz; Ir2's d orbitals hold 8.48 electrons, and dxy + dx²−y² − (dxz + dyz)/2 − dz² is +0.09, with z along the axis of Vzz. These counts move charge from anions to cations, so they compare only between sites with like neighbours, and to about 0.03 electron. A positive imbalance makes Vzz more positive, but uneven p orbitals, which aren't counted, often outweigh it.", "The gradient at Ir1 and Ir2 is less sure than the known error says.", "At Mg1, Mg2, Mg3 and Zr, a coarser mesh of k-points may change the gradient by up to a quarter, or by 0.04 × 10²¹ V/m² where it is small.", "Where the asymmetry is near 1, Vzz's sign and axis say little."]}, "run_times": {"this_property": ["r²SCAN single point with electric field gradients (12 atoms, 1,050 k-points): 83 s on 4 vCPUs (Intel Xeon).", "r²SCAN single point with electric field gradients on a coarser k-mesh as a check (12 atoms, 480 k-points): 39 s on 4 vCPUs (Intel Xeon).", "r²SCAN single point (12 atoms, 480 k-points): 41 s on 4 vCPUs (AMD EPYC).", "Together these used 11 vCPU-minutes."]}}